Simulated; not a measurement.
{"title": "Zr dissolved in NbSi₂", "series": ["Guests in NbSi₂, on the Nb site", "Guests in NbSi₂, on the Si site", "Zr in silicides, on a metal's site", "Zr in silicides, on a non-metal's site"], "method": "Plane-wave PAW DFT in our DFT code, in a neutral periodic cell of the ideal crystal, of fixed size, at 0 K, with no zero-point energy or spin–orbit coupling. The learned potential PET-OMat-S 1.0 proposed starting structures, and gives none of the values. r²SCAN relaxed them with quicker settings: a 2×2×2 k-mesh, a smearing of 0.2 eV, coarser grids, larger cores for a host's late metals, and plane waves that fade out around 390 eV. r²SCAN's energies are single points at those structures, on a 5×5×5 mesh (interpolated from a coarser one) with that cutoff at 390 eV and a search for lower electronic and magnetic states, and are extrapolated from a smearing of 0.1 eV to none. PBEsol, RPBE and optB86b-vdW gave single points on the coarse mesh, with spin only where r²SCAN has moments and with those structures stretched to each one's own lattice, and take r²SCAN's correction for the mesh.", "definitions": "A solution energy is that of putting one guest atom in the crystal, and is positive where that costs energy. The guest comes from hexagonal close-packed Zr. A removed host atom goes to a reservoir at either of two limits. Each is where the host meets that pure element (body-centred cubic Nb; diamond-cubic Si) or, if that comes first, where the other element's vacancies cost nothing. Each method has its own limits, which are named as in r²SCAN. These are outer bounds, which ignore antisites, the host's other compounds and any that the guest would form. A relaxation volume is by how much the defect would swell the crystal at a fixed shape (which the bulk modulus also assumes), from the cell's pressure. The strain energy is roughly what that swelling would take off the solution energy, and hasn't been taken off. A route's highest saddle includes the making of any vacancy, and so is its activation energy in equilibrium, along its easiest direction. Routes and sites that aren't listed aren't compared, and may be lower.", "known_errors": "These solution energies haven't been checked against measurements. In compounds, activation energies were on average 51% off the measured ones, and 9 of 10 were too high. That misses our mark for the values. In tests, a final mesh 1.6 times as dense moved 9 solution energies by 0.03 eV on average (0.9% of their size, and 0.06 eV at most). Cells of twice the size moved 15 solution energies by 0.05 eV on average (1.4% of their size, and 0.19 eV at most). VASP in our DFT code's place moved 9 solution energies by 0.01 eV on average (0.3% of their size, and 0.03 eV at most).", "doubts": ["Some of these results are doubtful; see the notes after them."], "host": {"name": "NbSi₂", "structure": "CrSi₂ type", "space_group": "P6_222 (180)", "r²SCAN lattice constants, Å": [4.795, 4.795, 6.582], "r²SCAN bulk modulus, GPa": 185, "supercell": "162 sites, at least 13.16 Å from their images", "formation energy, eV per atom": {"r²SCAN": -0.54, "PBEsol": -0.66, "RPBE": -0.53, "optB86b-vdW": -0.53}, "r²SCAN mean Bader charges, e": {"Nb": 0.9, "Si": -0.45}, "r²SCAN chemical potentials, in eV from the pure elements'": {"Nb-rich": {"Nb": 0.0, "Si": -0.8}, "Si-rich": {"Nb": -1.61, "Si": 0.0}}}, "sites": {"on the Nb site": {"solution energy, eV": {"against pure Nb": {"r²SCAN": 0.18, "PBEsol": 0.09, "RPBE": 0.12, "optB86b-vdW": 0.02}, "Nb-rich": {"r²SCAN": 0.18, "PBEsol": 0.09, "RPBE": 0.12, "optB86b-vdW": 0.02}, "Si-rich": {"r²SCAN": -1.42, "PBEsol": -1.88, "RPBE": -1.46, "optB86b-vdW": -1.57}}, "agreement": "r²SCAN, PBEsol, RPBE and optB86b-vdW put its value against pure Nb from 0.02 to 0.18 eV, a spread of 89% of r²SCAN's value.", "in r²SCAN": {"guest's nearest atoms' distances, Å": {"Si": [2.65, 2.65, 2.65, 2.65, 2.76, 2.76, 2.76, 2.77, 2.87, 2.87], "Nb": [3.25, 3.25, 3.25, 3.25]}, "guest's Bader charge, e": 1.33, "guest's Bader volume, Å³": 12.7, "guest's moment, μB": 0.0, "relaxation volume, Å³": 5.4, "those distances in the perfect crystal, Å": {"Si": [2.61, 2.61, 2.61, 2.61, 2.74, 2.74, 2.74, 2.74, 2.84, 2.84], "Nb": [3.25, 3.25, 3.25, 3.25]}, "guest's distance from the site, Å": 0.0, "largest move of a host atom, Å": 0.04, "strain energy of the fixed cell, eV": 0.01, "atoms around the guest (x y z from it, Å)": "Si -1.27 -0.67 2.23; Si 1.27 0.67 2.23; Si 1.27 -0.67 -2.23; Si -1.27 0.67 -2.23; Si 2.43 -1.32 0.00; Si -2.43 1.32 0.00; Si -2.43 -1.32 0.00; Si 2.43 1.32 0.00; Si 0.00 -2.87 0.00; Si 0.00 2.87 0.00; Nb -1.19 2.07 2.19; Nb 1.19 -2.07 2.19; Nb -1.19 -2.07 -2.20; Nb 1.19 2.07 -2.20"}}, "on the Si site": {"solution energy, eV": {"against pure Si": {"r²SCAN": 1.86, "PBEsol": 2.05, "RPBE": 1.81, "optB86b-vdW": 1.75}, "Nb-rich": {"r²SCAN": 1.06, "PBEsol": 1.06, "RPBE": 1.03, "optB86b-vdW": 0.95}, "Si-rich": {"r²SCAN": 1.86, "PBEsol": 2.05, "RPBE": 1.81, "optB86b-vdW": 1.75}}, "agreement": "r²SCAN, PBEsol, RPBE and optB86b-vdW put its value against pure Si from 1.75 to 2.05 eV, a spread of 16% of r²SCAN's value.", "in r²SCAN": {"guest's nearest atoms' distances, Å": {"Si": [2.7, 2.7, 2.8, 2.81, 2.81, 3.15, 3.15, 3.23, 3.24], "Nb": [2.75, 2.75, 2.85, 2.85, 2.87]}, "guest's Bader charge, e": 1.24, "guest's Bader volume, Å³": 13.1, "guest's moment, μB": 0.0, "relaxation volume, Å³": 12.1, "those distances in the perfect crystal, Å": {"Si": [2.56, 2.56, 2.63, 2.84, 2.84, 3.16, 3.16], "Nb": [2.61, 2.61, 2.74, 2.74, 2.84]}, "guest's distance from the site, Å": 0.07, "largest move of a host atom, Å": 0.16, "strain energy of the fixed cell, eV": 0.04, "atoms around the guest (x y z from it, Å)": "Si -1.26 0.67 2.29; Si -0.05 -1.43 -2.29; Nb 1.25 -0.73 2.34; Nb -0.01 1.45 -2.34; Si -2.42 -1.40 0.00; Si 2.47 -1.34 0.04; Si 0.07 2.81 -0.04; Nb -2.47 1.42 0.04; Nb -0.01 -2.85 -0.04; Nb 2.49 1.44 0.00; Si -1.16 -1.98 2.16; Si -2.30 -0.02 -2.16; Si 2.39 -0.02 -2.18; Si 1.18 2.08 2.18"}}}, "compared": {"Nb-rich": {"lowest of these sites": {"r²SCAN": "Nb site", "PBEsol": "Nb site", "RPBE": "Nb site", "optB86b-vdW": "Nb site"}, "each route's highest saddle over the guest on its lowest site, eV": {"by Nb vacancies": {"r²SCAN": 8.71, "PBEsol": 8.64, "RPBE": 8.11, "optB86b-vdW": 8.24}}}, "Si-rich": {"lowest of these sites": {"r²SCAN": "Nb site", "PBEsol": "Nb site", "RPBE": "Nb site", "optB86b-vdW": "Nb site"}, "each route's highest saddle over the guest on its lowest site, eV": {"by Nb vacancies": {"r²SCAN": 7.1, "PBEsol": 6.66, "RPBE": 6.53, "optB86b-vdW": 6.65}}}}, "notes_on_the_results": {"doubts": ["The route by Nb vacancies has doubts, which its own record lists."]}, "run_times": ["r²SCAN relaxation of the perfect supercell, in our DFT code (162 atoms): 75 s on 16 vCPUs (AMD EPYC).", "r²SCAN single points at the full cutoff, on the fine mesh with a search for lower electronic states, and on the coarse mesh, in our DFT code, 3 runs (162 atoms): 34 to 38 s each on one H100.", "single points in PBEsol, RPBE, optB86b-vdW, in our DFT code, 3 runs (162 atoms): 11 to 15 s each on one H100.", "relaxations of a reference crystal or molecule in each functional, in our DFT code, 8 runs (1 to 9 atoms): 5 to 38 s each on 8 vCPUs (AMD EPYC).", "a search for single sites' forms with the learned potential PET-OMat-S 1.0, which only proposes structures, 2 runs (162 atoms): 38 to 46 s each on 4 vCPUs (Intel Xeon).", "r²SCAN relaxations of one site, in our DFT code, 2 runs (162 atoms): 134 to 138 s each on 8 vCPUs (AMD EPYC 9755)."]}